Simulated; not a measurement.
{"formula": "Sc3Zr", "space_group": "P2_1/m", "property": "magnetic moments under pressure", "method": {"name": "r²SCAN, from cells of slightly less and more volume with the shape and atoms relaxed, at 0 K", "program": "dft", "known_error": "In our tests of r²SCAN on three strongly magnetic metals, the net moment's fall with pressure was within 12% of the measured one in two of them, but three times too small in YFe₂, and in 29 crystals whose d ln m/d ln V was 1 or more, another meta-GGA found no magnetic order in half, and typically differed by a factor of two in the rest."}, "notes": ["The remaining notes are on the crystal's structure and ground state.", "r²SCAN can give a metal moments that are too large, or that the real one lacks, and can choose the wrong order."], "caution": "The crystal's structure or ground state is in some doubt; see the notes after the results.", "structure": {"cell": {"a": 7.73, "b": 3.28, "c": 7.756, "beta": 94.96}, "sites": [["Sc", "2e", 0.0766, 0.25, 0.1629], ["Sc", "2e", 0.1712, 0.25, 0.5866], ["Sc", "2e", 0.5884, 0.25, 0.6746], ["Zr", "2e", 0.6576, 0.25, 0.0797]], "relaxed_in": "r²SCAN", "starting_structure": "a calculated one from the Alexandria database"}, "values": {"log_moment_slope_with_log_volume": 0.04, "hydrostatic_bulk_modulus_GPa": 64.1}, "ground_state": {"method": "r²SCAN", "program": "dft", "energy_above_hull_meV_per_atom": 9, "magnetic_order": "ferromagnetic", "kind_of_order_is_decided_in_this_method": false}, "notes_on_the_results": {"notes": ["With 2% less and more volume (steps of 0.02 in ln V), and the shape and atoms relaxed, in the same magnetic order, the pressure changes by +1.32 and −1.24 GPa, which is a bulk modulus of 64.1 GPa. Each 1% of volume changes a by 0.34%, b by 0.31% and c by 0.34%, and the angles too.", "The integral of the spin density's size, which is 0.44 μB per atom, changes by −0.12% when squeezed and by +0.06% when stretched, so d ln m/d ln V is 0.04. The net moment changes by −0.002 and 0.000 μB per formula unit.", "The remaining notes are on the crystal's structure and ground state.", "The magnetic order is undecided, since the lowest states are too close to rank with confidence."]}, "run_times": {"this_property": ["r²SCAN relaxation in a fixed cell, 7 runs (8 atoms, 450 k-points, spin-polarised): from 16 s to 1.9 min (both of those: 1 step) on 16 vCPUs, summing to 5.6 min."]}}